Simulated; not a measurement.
{"formula": "Zr2Rh5InB2", "space_group": "P4/mbm", "property": "Bader charges", "method": {"name": "r²SCAN, with Bader's analysis of the density", "program": "our DFT code", "known_error": "In our tests on over 100 crystals, our DFT code's and VASP's mean charges of an element differed by 0.01 e in the median, and by about 0.3 e at most, in perchlorates, where our DFT code's match a calculation with all the electrons."}, "notes": ["Sites are numbered by element in the order of the structure's list, and are given only where an element's atoms differ by 0.05 e or more.", "A Bader charge is not an oxidation state: in a salt it's usually smaller, and in an alloy it also counts how the atoms share the space.", "Our own script averages the atoms' charges, and gives any maximum of the density on a bond between two like atoms of a non-metal or metalloid to those atoms.", "Electrons between the atoms, as in an electride, count as an atom's unless the density has a maximum there."], "structure": {"cell": {"a": 9.333, "c": 3.23}, "sites": [["Zr", "4g", 0.1754, 0.6754, 0], ["Rh", "2c", 0, 0.5, 0.5], ["Rh", "8j", 0.0715, 0.2241, 0.5], ["In", "2a", 0, 0, 0], ["B", "4g", 0.378, 0.878, 0]], "relaxed_in": "r²SCAN", "starting_structure": "a calculated one from the Alexandria database"}, "values": {"mean_charges_e": {"Zr": 1.76, "Rh": -0.73, "In": 0.47, "B": -0.19}, "charges_of_unlike_sites_e": {"Rh1": -0.6, "Rh2": -0.76}, "mean_basin_volumes_Å3": {"Zr": 12.8, "Rh": 16.8, "In": 15.4, "B": 7.8}}, "ground_state": {"method": "r²SCAN", "program": "our DFT code", "energy_above_hull_meV_per_atom": 30, "magnetic_order": "none"}, "run_times": {"this_property": ["Our DFT code, r²SCAN single point with Bader charges (20 atoms, 324 k-points): 26 s on 16 vCPUs (Intel Xeon)."]}}